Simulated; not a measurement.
{"formula": "Mg12ZnGa3", "space_group": "P4/mmm", "property": "plasma frequency and Fermi velocity", "method": {"name": "r²SCAN", "program": "The DFT code and BoltzTraP2 26.3.1", "known_error": "In our tests on 28 metals, its plasma frequencies missed the measured ones by 13% in the median and were mostly too high, most of all in the magnets Fe and FeSn, at 1.7 and 2.6 times the measured."}, "notes": ["BoltzTraP2 interpolated the bands from 2904 irreducible k-points. The sums over the Fermi surface are at 300 K, without spin–orbit coupling. The plasma frequency is Drude's, unscreened. All electrons are taken to have one mean free path λ, which isn't calculated. Correlations that make electrons heavier are left out."], "values": {"plasma_frequency_eV": 6.81, "rms_fermi_velocity_1e5_m_per_s": 9.9, "resistivity_times_mean_free_path_1e-16_ohm_m2": 11.0, "lowest_plasma_frequency_eV": 6.23, "highest_plasma_frequency_eV": 7.09, "resistivity_times_mean_free_path_along_best_axis_1e-16_ohm_m2": 10.2, "resistivity_times_mean_free_path_along_worst_axis_1e-16_ohm_m2": 13.0}, "structure": {"cell": {"a": 4.307, "c": 17.227}, "sites": [["Mg", "1a", 0, 0, 0], ["Mg", "1b", 0, 0, 0.5], ["Mg", "2g", 0, 0, 0.2498], ["Mg", "4i", 0, 0.5, 0.1247], ["Mg", "4i", 0, 0.5, 0.3749], ["Zn", "1c", 0.5, 0.5, 0], ["Ga", "1d", 0.5, 0.5, 0.5], ["Ga", "2h", 0.5, 0.5, 0.2497]], "relaxed_in": "r²SCAN", "starting_structure": "a calculated one from the Alexandria database"}, "ground_state": {"method": "r²SCAN", "program": "dft", "energy_above_hull_meV_per_atom": 46, "magnetic_order": "none"}, "notes_on_the_results": {"notes": ["The plasma frequency is 7.09 eV in the ab plane and 6.23 along c, with a root mean square of 6.81. On their own k-mesh, these sums have 0.36 states per eV and atom at the Fermi level.", "The resistivity times λ is 10.2 × 10⁻¹⁶ Ω m² in the ab plane and 13.0 along c, with a harmonic mean of 11.0."]}, "run_times": {"this_property": ["r²SCAN single point with band energies, 12 runs (16 atoms, 243 k-points): from 8 s (bands at 40 k-points) to 53 s (bands at 1,452 k-points) on 16 vCPUs (AMD EPYC), summing to 5.1 min.", "BoltzTraP2, band interpolation and Boltzmann transport, 6 runs (16 atoms): from 10 s (12 bands, 40 irreducible k-points) to 2.0 min (13 bands, 2,904 irreducible k-points) on 4 vCPUs, summing to 3.6 min.", "Together these used 97 vCPU-minutes."]}}